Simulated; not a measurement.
{"formula": "C9H14N3O10S3Sm", "space_group": "P-1", "property": "orbital make-up of the electronic states", "method": {"name": "r²SCAN+rVV10, with Löwdin's projections of the states", "program": "our DFT code", "known_error": "In our tests on 61 crystals, our DFT code and VASP agreed within 0.05 eV on a centre and 1 point on a share nine times in ten, but another choice of orbitals often changes a share by 10 to 60% of itself, and typically moves a centre by 0.1 eV, or by 0.3 for an early metal's d and 0.7 for a metal's p."}, "notes": ["Our DFT code projects the states on free atoms' orbitals, made orthogonal by Löwdin's method, and our own script averages over energy, so counts and shares are approximate.", "A shell's centre is the mean energy of the middle 80% of its filled states, over all its element's atoms, and its marks are the means around their 10% and 90% points. Its count includes its share of the bonds, so a formally empty shell has one too.", "What a shell has below the lowest energy that is counted, as in the 2s bands of N, O and F, is left out, so its count can be short.", "Energies are from the valence-band top, and states are counted down to −12 eV. A shell may have gaps between its marks, so its centre is a mean and needn't be a level. Weight in a distant band can pull a mark far out, and the centre too.", "The shares of the highest filled and the lowest empty state are means over any states that are degenerate with them. Those within 0.3 eV can differ, since a flatter band nearby can outweigh that state.", "The rest of the states lies in shells that aren't named, such as most elements' outer s, or in no orbital, as between the atoms. Most metals' empty p shells aren't projected on, so their neighbours' counts and shares take in part of that weight.", "The d shell of Sm is wide enough to take in part of the neighbours' states, so its weight in the filled states can be too high.", "The remaining notes are on the crystal's structure and ground state.", "Sm is calculated as trivalent, with its 4f electrons held in the core, so their moment and levels are left out. Its PAW file is pslibrary's, regenerated with an added f projector that was set by agreement with VASP.", "Sm's empty 4f level may really lie below the conduction band, and narrow the gap.", "The gap in r²SCAN+rVV10 is usually too narrow, unless a real 4f level lies inside it."], "structure": {"cell": {"a": 8.259, "b": 8.904, "c": 11.533, "alpha": 100.28, "beta": 99.21, "gamma": 95.28}, "sites": [["N", "2i", 0.1161, 0.0482, 0.3215], ["N", "2i", 0.1127, 0.8877, 0.5872], ["N", "2i", 0.1224, 0.1361, 0.7064], ["H", "2i", -0.0073, 0.4203, 0.728], ["H", "2i", -0.0005, 0.7932, 0.9728], ["H", "2i", 0.0713, 0.2502, 0.1618], ["H", "2i", 0.0844, 0.5159, 0.1416], ["H", "2i", 0.2171, 0.7395, 0.495], ["H", "2i", 0.2028, 0.0848, 0.098], ["H", "2i", 0.2124, 0.8397, 0.874], ["H", "2i", 0.3639, 0.2115, 0.433], ["H", "2i", 0.354, 0.3243, 0.6783], ["H", "2i", 0.3633, 0.9578, 0.8594], ["H", "2i", 0.3431, 0.6502, 0.5534], ["H", "2i", 0.3322, -0.0096, 0.0417], ["H", "2i", 0.4087, 0.4065, 0.5026], ["H", "2i", 0.4389, 0.7046, 0.3308], ["Sm", "2i", 0.4743, 0.33, 0.0866], ["C", "2i", -0.0103, 0.4002, 0.8182], ["C", "2i", 0.0299, 0.9093, 0.2786], ["C", "2i", 0.0379, 0.1453, 0.3879], ["C", "2i", 0.164, 0.4315, 0.8916], ["C", "2i", 0.1883, 0.0279, 0.6398], ["C", "2i", 0.3325, 0.3267, 0.4269], ["C", "2i", 0.3763, 0.361, 0.3121], ["C", "2i", 0.4504, 0.2523, 0.7], ["C", "2i", 0.4843, 0.2666, 0.8337], ["O", "2i", 0.0046, 0.828, 0.898], ["O", "2i", 0.2082, 0.351, 0.9675], ["O", "2i", 0.2496, 0.5446, 0.8705], ["O", "2i", 0.2686, 0.3638, 0.2221], ["O", "2i", 0.29, 0.6625, 0.4743], ["O", "2i", 0.3201, 0.0852, 0.0948], ["O", "2i", 0.3337, 0.8615, 0.8851], ["O", "2i", 0.4604, 0.5996, 0.1043], ["O", "2i", 0.4575, 0.1568, 0.8849], ["O", "2i", 0.4708, 0.6209, 0.6928], ["S", "2i", 0.1228, 0.3349, 0.4471], ["S", "2i", 0.1309, 0.7816, 0.1905], ["S", "2i", 0.3905, 0.06, 0.6171]], "relaxed_in": "r²SCAN+rVV10", "starting_structure": "a measured one from the Crystallography Open Database"}, "values": {"filled_shells": {"N 2p": {"electrons_per_atom": 3.6, "centre_eV": -3.55, "lower_mark_eV": -9.3, "upper_mark_eV": -0.5}, "H 1s": {"electrons_per_atom": 0.5, "centre_eV": -6.03, "lower_mark_eV": -8.3, "upper_mark_eV": -3.0}, "Sm 5d": {"electrons_per_atom": 1.1, "centre_eV": -4.13, "lower_mark_eV": -7.5, "upper_mark_eV": -1.4}, "C 2p": {"electrons_per_atom": 2.2, "centre_eV": -5.41, "lower_mark_eV": -8.7, "upper_mark_eV": -2.5}, "O 2p": {"electrons_per_atom": 4.8, "centre_eV": -3.63, "lower_mark_eV": -7.6, "upper_mark_eV": -1.0}, "S 3p": {"electrons_per_atom": 3.8, "centre_eV": -2.37, "lower_mark_eV": -6.2, "upper_mark_eV": -0.2}}, "shares_within_0.3_eV_of_the_valence_band_top_percent": {"S 3p": 62, "N 2p": 19, "O 2p": 11, "C 2p": 4, "H 1s": 1, "the rest": 2}, "shares_within_0.3_eV_of_the_conduction_band_bottom_percent": {"C 2p": 51, "N 2p": 28, "S 3p": 12, "H 1s": 1, "O 2p": 1, "the rest": 7}, "shares_of_the_highest_filled_state_percent": {"S 3p": 63, "N 2p": 20, "O 2p": 11, "C 2p": 3, "H 1s": 1, "the rest": 2}, "shares_of_the_lowest_empty_state_percent": {"C 2p": 50, "N 2p": 28, "S 3p": 12, "H 1s": 2, "O 2p": 1, "the rest": 7}}, "ground_state": {"method": "r²SCAN+rVV10", "program": "our DFT code", "energy_above_hull_meV_per_atom": 144, "magnetic_order_without_4f_moments": "none"}, "run_times": {"this_property": ["Our DFT code, r²SCAN+rVV10 single point with density of states (80 atoms, 3×3×3 k-mesh, 245-point k-mesh for the density of states): 4.9 min on 16 vCPUs (AMD EPYC)."]}}